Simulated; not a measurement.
{"formula": "HfNb6Mo2", "space_group": "C2/m", "property": "electric field gradients and quadrupole couplings", "method": {"name": "r²SCAN", "program": "dft", "known_error": "In our tests on 74 crystals, 83 quadrupole couplings of various elements lay typically 10% from the measured ones, and within 25% four times in five, though small ones can be far off."}, "notes": ["The gradients are for atoms at rest. Vzz is the tensor's principal value of largest size. A coupling is the size of eQVzz/h, for the isotope's tabulated quadrupole moment Q (Stone, IAEA, INDC(NDS)-0833, 2021). A site's number counts its element's sites in the structure's order.", "Spin–orbit coupling is left out, which can move the gradients at and beside Hf. In our tests it moved some heavy elements' by next to nothing, and Bi's in Bi₂Se₃ by over half."], "caution": "Some of these results are doubtful; see the notes after them.", "structure": {"cell": {"a": 10.519, "b": 3.267, "c": 9.971, "beta": 110.57}, "sites": [["Hf", "2a", 0, 0, 0], ["Nb", "4i", 0.0072, 0, 0.3296], ["Nb", "4i", 0.324, 0, 0.1174], ["Nb", "4i", 0.3327, 0, 0.4386], ["Mo", "4i", 0.3285, 0, 0.7692]], "relaxed_in": "r²SCAN", "starting_structure": "a calculated one from the Alexandria database"}, "values": {"sites": {"Hf": {"Vzz_1e21_V_per_m2": -6.3, "asymmetry": 0.51, "isotope": "177Hf", "quadrupole_coupling_size_MHz": 514, "highest_NQR_line_MHz": 107}, "Nb1": {"Vzz_1e21_V_per_m2": 3.06, "asymmetry": 0.79, "Vzz_axis": "at 86° to its shortest bond (to Mo)", "isotope": "93Nb", "quadrupole_coupling_size_MHz": 23.6, "highest_NQR_line_MHz": 3.73}, "Nb2": {"Vzz_1e21_V_per_m2": -1.03, "asymmetry": 0.86, "Vzz_axis": "along b", "isotope": "93Nb", "quadrupole_coupling_size_MHz": 7.94, "highest_NQR_line_MHz": 1.24}, "Nb3": {"Vzz_1e21_V_per_m2": -1.36, "asymmetry": 0.42, "Vzz_axis": "at 60° to its shortest bond (to Mo)", "isotope": "93Nb", "quadrupole_coupling_size_MHz": 10.5, "highest_NQR_line_MHz": 1.73}, "Mo": {"Vzz_1e21_V_per_m2": 2.43, "asymmetry": 0.06, "isotope": "95Mo", "quadrupole_coupling_size_MHz": 1.29, "highest_NQR_line_MHz": 0.387}}}, "ground_state": {"method": "r²SCAN", "program": "dft", "energy_above_hull_meV_per_atom": 13, "magnetic_order": "none"}, "notes_on_the_results": {"notes": ["By Löwdin's projections, Nb1's d orbitals hold 4.33 electrons, and dxy + dx²−y² − (dxz + dyz)/2 − dz² is −0.06, with z along the axis of Vzz; Nb2's d orbitals hold 4.34 electrons, and dxy + dx²−y² − (dxz + dyz)/2 − dz² is −0.02, with z along the axis of Vzz; Nb3's d orbitals hold 4.29 electrons, and dxy + dx²−y² − (dxz + dyz)/2 − dz² is 0.00, with z along the axis of Vzz. These counts move charge from anions to cations, so they compare only between sites with like neighbours, and to about 0.03 electron. A positive imbalance makes Vzz more positive, but uneven p orbitals, which aren't counted, often outweigh it.", "At Hf and Mo, a coarser mesh of k-points may change the gradient by up to a quarter, or by 0.04 × 10²¹ V/m² where it is small.", "Where the asymmetry is near 1, Vzz's sign and axis say little."]}, "run_times": {"this_property": ["r²SCAN single point with electric field gradients, 2 runs (9 atoms): 17 s (1,200 k-points) and 44 s (2,625 k-points) on 16 vCPUs (AMD EPYC).", "r²SCAN single point (9 atoms, 576 k-points): 16 s on 16 vCPUs (AMD EPYC).", "Together these used 21 vCPU-minutes."]}}